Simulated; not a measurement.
{"formula": "Ca2N", "space_group": "R-3m", "property": "orbital make-up of the electronic states", "method": {"name": "r²SCAN+rVV10, with Löwdin's projections of the states", "program": "our DFT code", "known_error": "In our tests on 61 crystals, our DFT code and VASP agreed within 0.05 eV on a centre and 1 point on a share nine times in ten, but another choice of orbitals often changes a share by 10 to 60% of itself, and typically moves a centre by 0.1 eV, or by 0.3 for an early metal's d and 0.7 for a metal's p."}, "notes": ["Our DFT code projects the states on free atoms' orbitals, made orthogonal by Löwdin's method, and our own script averages over energy, so counts and shares are approximate.", "A shell's centre is the mean energy of the middle 80% of its filled states, over all its element's atoms, and its marks are the means around their 10% and 90% points. Its count includes its share of the bonds, so a formally empty shell has one too.", "What a shell has below the lowest energy that is counted, as in the 2s bands of N, O and F, is left out, so its count can be short.", "Energies are from the Fermi level, and states are counted down to −12 eV. A shell may have gaps between its marks, so its centre is a mean and needn't be a level. Weight in a distant band can pull a mark far out, and the centre too.", "Densities of states are of both spins, and are converged to about 5%, except beside narrow peaks and in dips. Those at the Fermi level are averaged over about 0.1 eV, so beside a steep edge they take in its tail.", "The empty d shell of Ca is projected on for the shares, and not for the counts.", "The d shell of Ca is wide enough to take in part of the neighbours' states, so its weight at the Fermi level can be too high."], "caution": "Some of these results are doubtful; see the notes after them.", "values": {"filled_shells": {"N 2p": {"electrons_per_atom": 4.9, "centre_eV": -2.08, "lower_mark_eV": -2.8, "upper_mark_eV": -1.5}}, "states_at_the_fermi_level_per_eV_per_atom": 0.27, "mean_states_per_eV_per_atom_in_ranges_from_the_fermi_level": {"−1.5 to 0 eV": 0.22, "−0.3 to 0 eV": 0.27, "0 to 0.3 eV": 0.27, "0 to 1.5 eV": 0.24}, "shares_at_the_fermi_level_percent": {"Ca 3d": 44, "N 2p": 12, "the rest": 43}, "states_at_the_fermi_level_per_eV_per_atom_of_its_element": {"Ca 3d": 0.18, "N 2p": 0.099}}, "structure": {"cell": {"a": 3.58, "c": 19.205}, "sites": [["Ca", "6c", 0, 0, 0.2685], ["N", "3a", 0, 0, 0]], "relaxed_in": "r²SCAN+rVV10", "starting_structure": "a measured one from the Crystallography Open Database"}, "ground_state": {"method": "r²SCAN+rVV10", "program": "our DFT code", "energy_above_hull_meV_per_atom": 0, "magnetic_order": "none"}, "notes_on_the_results": {"notes": ["Within 1.5 eV of the Fermi level the density of states, per eV and atom and averaged over about 0.1 eV, is highest (0.39) at +0.70 eV. It stays above half of that from −1.03 to +1.03 eV. Within 1.5 eV of the Fermi level it is lowest (0.067) at +1.25 eV.", "The rest of the states lies in shells that aren't named, such as most elements' outer s, or in no orbital, as between the atoms. At the Fermi level it is so large that the named shells are a poor description. Most metals' empty p shells aren't projected on, so their neighbours' counts and shares take in part of that weight."]}, "run_times": {"this_property": ["Our DFT code, r²SCAN+rVV10 single point with density of states, 2 runs (3 atoms, 12×12×12 k-mesh, 21×21×21 k-mesh for the density of states): 5 to 8 s each on 16 vCPUs (AMD EPYC).", "Of these, the runs added for the analysis of the shells used 80 vCPU-seconds.", "Of these, the runs added for the analysis of the Fermi level used 2.1 vCPU-minutes."]}}